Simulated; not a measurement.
{"formula": "RbGeCl3", "space_group": "P2_1/m", "property": "band gap", "method": {"name": "HSE06, without phonons or spin–orbit coupling, but for the values that name the coupling", "program": "dft", "known_error": "In our tests on ten ionic halides to which it gave 4 to 6 eV, HSE06 was 1.1 to 2.6 eV narrower than the measured band gap."}, "notes": ["HSE06's band edges were sought on its k-mesh, at points where the ground state's bands lie at or near their edges, and where its own levels pointed to a narrower gap. So a place that symmetry doesn't fix is usually taken from those bands, and is only rough.", "If this is a halide perovskite, its gap with the coupling is far too narrow: in our tests by 0.5 eV with germanium, and in static cubic cells by 1.1 to 2.1 with tin and 1.5 with lead.", "Coordinates of k are in the reciprocal axes of the conventional cell."], "structure": {"cell": {"a": 5.759, "b": 6.874, "c": 7.743, "beta": 105.28}, "sites": [["Rb", "2e", 0.177, 0.25, 0.2901], ["Ge", "2e", 0.4235, 0.25, 0.8811], ["Cl", "2e", 0.8239, 0.25, 0.8679], ["Cl", "4f", 0.3078, 0.0022, 0.6745]], "relaxed_in": "r²SCAN+rVV10", "starting_structure": "a measured one from the Crystallography Open Database"}, "values": {"band_gap_eV": 4.62, "gap_type": "indirect, but nearly direct", "valence_top_at": "near k = (0.5, 0.31, −0.48)", "conduction_bottom_at": "near k = (0.5, 0.22, −0.48)", "least_direct_gap_eV": 4.63, "least_direct_gap_at": "near k = (0.5, 0.22, −0.48)", "band_gap_with_spin_orbit_eV": 4.61}, "measured": ["Measured: optical gap 3.9 eV (powder, UV-visible absorption edge)."], "ground_state": {"method": "r²SCAN+rVV10", "program": "dft", "energy_above_hull_meV_per_atom": 0, "band_gap_eV": 3.99, "magnetic_order": "none"}, "notes_on_the_results": {"notes": ["At their nearest, the two edges' k-points lie 0.09 Å⁻¹ apart.", "The gap with spin–orbit coupling is HSE06's, less the 0.01 eV that the coupling takes from the gap in r²SCAN on this structure."]}, "run_times": {"this_property": ["HSE06 single point with band energies (10 atoms, 24 k-points, bands at 6 k-points): 21 s on 16 vCPUs (AMD EPYC).", "r²SCAN single point, 2 runs (10 atoms): 10 s (36 k-points) and 23 s (150 k-points) on 4 vCPUs (AMD EPYC).", "r²SCAN single point with band energies (10 atoms, 36 k-points, bands at 100 k-points): 9 s on 16 vCPUs (AMD EPYC).", "r²SCAN single point with band energies, 2 runs (10 atoms, 36 k-points): 18 s (bands at 45 k-points) and 19 s (bands at 48 k-points) on 4 vCPUs (AMD EPYC).", "r²SCAN+SOC single point with band energies (10 atoms, 36 k-points, with a search for the band edges over many further k-points): 11 s on 16 vCPUs (AMD EPYC).", "Together these used 16 vCPU-minutes.", "Of these, the runs added for a study of the band edges with spin–orbit coupling (methods run: r²SCAN, r²SCAN+SOC) used 10 vCPU-minutes.", "A calculation may also rest on runs that weren't added for it."]}}